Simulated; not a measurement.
{"formula": "Cr4CP2", "space_group": "P-62m", "property": "Bader charges", "method": {"name": "r²SCAN, with Bader's analysis of the density", "program": "our DFT code", "known_error": "In our tests on over 100 crystals, our DFT code's and VASP's mean charges of an element differed by 0.01 e in the median, and by about 0.3 e at most, in perchlorates, where our DFT code's match a calculation with all the electrons."}, "notes": ["Sites are numbered by element in the order of the structure's list, and are given only where an element's atoms differ by 0.05 e or more.", "A Bader charge is not an oxidation state: in a salt it's usually smaller, and in an alloy it also counts how the atoms share the space.", "Our own script averages the atoms' charges, and gives any maximum of the density on a bond between two like atoms of a non-metal or metalloid to those atoms.", "Electrons between the atoms, as in an electride, count as an atom's unless the density has a maximum there.", "The remaining notes are on the crystal's structure and ground state.", "r²SCAN puts the magnetic metals Cr, Fe and Co too low in energy beside many of their compounds, so one that has been made can seem unstable, most of all where that element is among its competing phases.", "r²SCAN can give a metal moments that are too large, or that the real one lacks, and can choose the wrong order."], "caution": "The crystal's structure or ground state is in some doubt; see the notes after the results.", "structure": {"cell": {"a": 9.398, "c": 3.245}, "sites": [["Cr", "3f", 0.1921, 0, 0], ["Cr", "3f", 0.4644, 0, 0], ["Cr", "6k", 0.2079, 0.7585, 0.5], ["C", "3g", 0.3367, 0, 0.5], ["P", "1b", 0, 0, 0.5], ["P", "2c", "1/3", "2/3", 0], ["P", "3f", 0.7153, 0, 0]], "relaxed_in": "r²SCAN", "starting_structure": "a guess, made by putting other elements into another crystal's structure, and relaxing or resizing it with learned potentials"}, "values": {"mean_charges_e": {"Cr": 1.01, "C": -1.59, "P": -1.23}, "charges_of_unlike_sites_e": {"Cr1": 1.09, "Cr2": 1.01, "Cr3": 0.98, "P1": -0.93, "P2": -1.4, "P3": -1.22}, "mean_basin_volumes_Å3": {"Cr": 9.5, "C": 10.6, "P": 17.0}}, "ground_state": {"method": "r²SCAN", "program": "our DFT code", "energy_above_hull_meV_per_atom": 26, "magnetic_order": "antiferromagnetic", "kind_of_order_is_decided_in_this_method": false}, "notes_on_the_results": {"notes": ["The remaining notes are on the crystal's structure and ground state.", "The magnetic order is undecided, since the lowest states are too close to rank with confidence.", "A non-collinear magnetic order, of which none was calculated, is likely to be lower.", "In its magnetic order, a distortion strains the crystal by up to 0.7% and shifts atoms by up to 0.05 Å, which is averaged out in the structure that is given."]}, "run_times": {"this_property": ["Our DFT code, r²SCAN single point with Bader charges (42 atoms, 270 k-points, spin-polarised): 7.8 min on 16 vCPUs (AMD EPYC)."]}}